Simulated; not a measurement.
{"formula": "PtO2", "space_group": "P6_3mc", "property": "point defect", "of": {"defect": "F on O's site", "site": ["O", "2a", 0, 0, 0.1133]}, "method": {"name": "r²SCAN+rVV10 supercell at one k-point, searched from several starting structures in PBEsol, corrected for its size, and set against HSE06's band edges", "program": "VASP 6.6.1, with our DFT code for the band edges and the permittivity, and pydefect 0.10.1 for the correction"}, "notes": ["Charges from +1 to −1 were calculated, in a supercell of 72 atoms whose images lie 10.3 Å apart. There, at one mean-value k-point, away from Γ, VASP relaxed 13 defect structures with PBEsol, and then, with r²SCAN+rVV10, the best at each charge that the defect held. A relaxation stops, often at its first step in the second functional, once it is predicted to gain under 4 meV more in the first or 8 meV in the second, and that gain is counted. One that runs out of steps may have up to 50 meV left. The size correction (after Kumagai and Oba) uses a static permittivity of 3.7 to 12.9 by axis. Of two sites it is on the one that is lowest at a charge of +1, by 0.03 eV in PBEsol. Its other charges were started only there, and on another site its levels may differ.", "The remaining notes are on the crystal's structure and ground state.", "In our tests on compounds of Rh, Ir, Pd, Pt or Au with oxygen or a halogen, the gap in r²SCAN+rVV10 was typically 30 to 50% narrower than HSE06's, which may itself be too wide."], "caution": "Some of these results are doubtful; see the notes after them.", "structure": {"cell": {"a": 3.118, "c": 8.246}, "sites": [["Pt", "2b", "1/3", "2/3", 0], ["O", "2a", 0, 0, 0.1133], ["O", "2b", "1/3", "2/3", 0.387]], "relaxed_in": "r²SCAN+rVV10", "starting_structure": "a calculated one from the Materials Project"}, "values": {"host_band_gap_eV": 3.04, "stable_charges": [1, 0, -1], "transition_levels": [{"charges": "+1/0", "above_valence_band_eV": 1.5, "below_conduction_band_eV": 1.55}, {"charges": "0/-1", "above_valence_band_eV": 2.56, "below_conduction_band_eV": 0.49}], "formation_energy_with_fermi_level_at_valence_band_top_eV": {"+1": -0.13, "0": 1.37, "-1": 3.92}, "formation_energy_with_fermi_level_in_mid_gap_eV": 1.37, "growth_for_these_energies": {"chemical_potentials_from_elements_at_0_K_eV": {"F": -1.66, "O": -0.61}, "in_equilibrium_with": ["solid Pt₃O₄ from the Materials Project", "solid Pt₂O₂F₃ (structure by analogy)"]}, "unpaired_electrons": {"+1": 0, "0": 1, "-1": 0}, "capture_of_a_carrier": {"charge_before": 1, "captures": "electron", "zero_phonon_line_eV": 1.55, "relaxation_energy_eV": 0.36, "mean_phonon_energy_meV": 41, "huang_rhys_factor": 8.9, "classical_barrier_to_nonradiative_capture_eV": 0.97, "emission_peak_if_radiative_eV": 1.19, "emission_width_at_300_K_eV": 0.35}}, "ground_state": {"method": "r²SCAN+rVV10", "program": "our DFT code", "energy_above_hull_meV_per_atom": 73, "magnetic_order": "none"}, "notes_on_the_results": {"notes": ["Aligned by the mean electrostatic potential, HSE06's valence-band top lies 0.93 eV below r²SCAN+rVV10's, and its conduction-band bottom 0.52 eV above r²SCAN+rVV10's, whose gap is 1.60 eV with the supercell's settings. These values leave out spin–orbit coupling, which widens the ground state's gap by 0.02 eV. Unless it is said below, a deep level stays put while those edges move, so its depth changes by that edge's shift.", "At a charge of +1, it has 3 Pt at 2.13 Å, where O had 3 Pt at 2.03 Å. At a charge of 0, with one unpaired electron and 84% of the atoms' spin on one Pt and one O, it has 3 Pt at 2.09 to 2.44 Å, where O had 3 Pt at 2.03 Å, and lies 0.4 Å off the site. At a charge of −1, it has 2 Pt at 2.01 to 2.43 Å and 1 O at 2.35 Å, where O had 3 Pt at 2.03 Å (of which 1 Pt is now 2.60 Å away), and lies 0.6 Å off the site.", "By these energies the crystal can't form from O₂ at 1000 K and 1 bar (−1.10 eV for O), so the growth that needs the least of that gas is taken, whether or not it is the best.", "At a charge of +1 the defect can capture an electron from the conduction-band bottom, which frees 1.55 eV. The atoms then move, by 2.2 amu^½ Å in mass-weighted distance, and give 0.36 eV to phonons, so the emission peaks at 1.19 eV. Of that relaxation, 0.06 eV is the correction for the cell's size, mostly for the ions' polarisation beyond it. The motion and its forces are only those within the cell. By the forces that set off that motion, the phonons' mean energy is 41 meV, and so the Huang–Rhys factor is 8.9. That makes the band 0.29 eV wide at half its height in the cold, and 0.35 eV at 300 K. The two states' parabolas cross 0.97 eV up, which is the classical barrier to capture without light. Any error in HSE06's gap passes into these energies. Stiff modes rule the phonons' mean energy, so the Huang–Rhys factor is a lower bound. In our tests in GaN, this method's emission peaks were 0.15 to 0.9 eV too low.", "With the Fermi level less than 0.13 eV above the valence-band top its energy is below zero, so it would form until it had pushed the Fermi level back.", "The level (0/−1) lies inside r²SCAN's own conduction band, and would leave the gap if it moved with that edge to HSE06's. Only the nearest neighbours are listed, so longer bonds may be left out. In such a compound of Pt, HSE06's gap may be too wide as well as too narrow, and the levels' depths err with it. The edges' error also passes into the formation energies of charged states, and of those with a shallow or localised carrier.", "The remaining notes are on the crystal's structure and ground state.", "The crystal lies 73 meV per atom above another structure of this formula, a measured one (COD 1530633) in space group Pnnm."], "on_the_method": {"known_error": "Twenty donors' levels were 0.15 eV from measured ones on average, but the seven deeper than 0.1 eV were 0.4 off and the worst 1.4; formation energies were 0.5 eV off for Schottky and Frenkel pairs, nearly all in halides, and a like calculation of neutral oxygen vacancies was 0.8 eV off."}}, "run_times": {"this_property": ["Our DFT code, r²SCAN single point, 2 runs (6 atoms): 5 s (192 k-points) and 7 s (720 k-points) on 4 vCPUs (AMD EPYC).", "Our DFT code, r²SCAN single point with band energies, 3 runs (6 atoms, 192 k-points): from 6 s (bands at 30 k-points) to 8 s (bands at 89 k-points) on 4 vCPUs (AMD EPYC), summing to 20 s.", "Our DFT code, HSE06 single point with band energies (6 atoms, 192 k-points, bands at 5 k-points): 35 s on 16 vCPUs (Intel Xeon).", "Our DFT code, r²SCAN single point with band energies (6 atoms, 324 k-points, bands at 4 k-points): 9 s on 4 vCPUs (Intel Xeon).", "Our DFT code, r²SCAN DFPT Γ-point phonons, permittivity and Born charges with their ground state (6 atoms, 324 k-points, further k-points of its own for the field's response): 71 s on 4 vCPUs (Intel Xeon).", "pydefect, finite-size charge corrections, 13 runs: 2 to 3 s each on 4 vCPUs (AMD EPYC), summing to 30 s.", "Its runs, timed or not, include those on the perfect crystal, and any on an element, but not those behind its hull of competing phases."]}}